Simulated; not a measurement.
{"formula": "Ta3Zn4", "space_group": "I4/mmm", "property": "plasma frequency and Fermi velocity", "method": {"name": "r²SCAN", "program": "The DFT code and BoltzTraP2 26.3.1", "known_error": "In our tests on 28 metals, its plasma frequencies missed the measured ones by 13% in the median and were mostly too high, most of all in the magnets Fe and FeSn, at 1.7 and 2.6 times the measured."}, "notes": ["BoltzTraP2 interpolated the bands from 461 irreducible k-points. The sums over the Fermi surface are at 300 K, without spin–orbit coupling. The plasma frequency is Drude's, unscreened. All electrons are taken to have one mean free path λ, which isn't calculated. Correlations that make electrons heavier are left out."], "values": {"plasma_frequency_eV": 5.2, "rms_fermi_velocity_1e5_m_per_s": 6.47, "resistivity_times_mean_free_path_1e-16_ohm_m2": 12.7, "lowest_plasma_frequency_eV": 3.33, "highest_plasma_frequency_eV": 5.91, "resistivity_times_mean_free_path_along_best_axis_1e-16_ohm_m2": 9.94, "resistivity_times_mean_free_path_along_worst_axis_1e-16_ohm_m2": 28.9}, "structure": {"cell": {"a": 2.82, "c": 27.36}, "sites": [["Ta", "2a", 0, 0, 0], ["Ta", "4e", 0, 0, 0.2933], ["Zn", "4e", 0, 0, 0.1344], ["Zn", "4e", 0, 0, 0.4277]], "relaxed_in": "r²SCAN", "starting_structure": "a calculated one from the Alexandria database"}, "ground_state": {"method": "r²SCAN", "program": "dft", "energy_above_hull_meV_per_atom": 119, "magnetic_order": "none"}, "notes_on_the_results": {"notes": ["The plasma frequency is 5.91 eV in the ab plane and 3.33 along c, with a root mean square of 5.20. On their own k-mesh, these sums have 0.38 states per eV and atom at the Fermi level.", "The resistivity times λ is 9.94 × 10⁻¹⁶ Ω m² in the ab plane and 28.9 along c, with a harmonic mean of 12.7."]}, "run_times": {"this_property": ["r²SCAN single point with band energies, 2 runs (7 atoms, 400 k-points): 17 s (bands at 80 k-points) and 23 s (bands at 210 k-points) on 4 vCPUs (Intel Xeon).", "r²SCAN single point with band energies, 3 runs (7 atoms, 400 k-points): from 8 s (bands at 320 k-points) to 10 s (bands at 461 k-points) on 16 vCPUs, summing to 27 s.", "BoltzTraP2, band interpolation and Boltzmann transport, 3 runs (7 atoms): from 9 s (6 bands, 461 irreducible k-points) to 12 s (5 bands, 80 irreducible k-points) on 4 vCPUs (AMD EPYC), summing to 32 s.", "Together these used 12 vCPU-minutes."]}}